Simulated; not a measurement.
{"formula": "HfRhAl", "space_group": "P-62m", "property": "relaxed structure and formation energy", "method": {"name": "r²SCAN", "program": "dft", "known_error": "On alloys and other crystals with few anions or none in our tests, it missed measured formation enthalpies by 0.05 eV per atom and volumes by 1.5% on average. Its competing phases and elements may have used any of our builds. Put on one zero, their energies agreed within 0.13 meV per atom in nine of ten, but about one magnetic run in fifty ended in another state."}, "notes": ["A learned potential took the relaxation's first steps, and DFT finished it. No distortion of lower symmetry was looked for, except any that an order of spins or orbitals brings, so the crystal may be unstable against one.", "The values with spin–orbit coupling rest on a further run, with no atom moved. All the others leave it out.", "The hull is built from a list of measured and predicted phases of these elements, in the same method. Most of those were relaxed by a learned potential and then loosely by DFT, which in a few left the potential's cell as it was.", "In our tests the cohesive energies of 22 transition metals missed by 0.4 eV per atom on average, and a compound carries its elements' errors in proportion.", "The states at the Fermi level are averaged over about 0.1 eV.", "A label such as Rh1 counts that element's sites, in the structure's order.", "The formation energy is relative to hcp Hf, fcc Rh and fcc Al."], "structure": {"cell": {"a": 7.174, "c": 3.392}, "sites": [["Hf", "3f", 0.4035, 0, 0], ["Rh", "1a", 0, 0, 0], ["Rh", "2d", "1/3", "2/3", 0.5], ["Al", "3g", 0.7402, 0, 0.5]], "relaxed_in": "r²SCAN", "before_relaxation": {"source": "a calculated one from the Open Quantum Materials Database", "space_group": "P-62m", "cell": {"a": 7.205, "c": 3.403}, "sites": [["Hf", "3f", 0.4009, 0, 0], ["Rh", "1a", 0, 0, 0], ["Rh", "2d", "1/3", "2/3", 0.5], ["Al", "3g", 0.738, 0, 0.5]]}}, "values": {"formation_energy_eV_per_atom": -0.904, "energy_above_hull_meV_per_atom": 9, "cohesive_energy_eV_per_atom": 6.04, "band_gap_eV": 0.0, "states_at_fermi_level_per_eV_per_atom": 0.52, "unenhanced_sommerfeld_coefficient_mJ_per_K2_per_mol_of_atoms": 1.22, "density_g_per_cm3": 10.16, "volume_Å3_per_atom": 16.8, "magnetic_order": "none", "formation_energy_with_spin_orbit_eV_per_atom": -0.906, "band_gap_with_spin_orbit_eV": 0.0, "states_at_fermi_level_with_spin_orbit_per_eV_per_atom": 0.51, "dimensions_of_bonding": 3, "is_polar": false, "nearest_neighbours_Å": {"Rh–Al": 2.52, "Hf–Rh": 2.76}, "neighbours": {"Hf": "5 Rh (4 at 2.76 and 1 at 2.89 Å), 6 Al (2 at 2.95 and 4 at 3.06 Å) and 2 Hf at 3.39 Å", "Rh1": "6 Al at 2.52 Å and 3 Hf at 2.89 Å", "Rh2": "3 Al at 2.69 Å and 6 Hf at 2.76 Å", "Al": "4 Rh (2 at 2.52 and 2 at 2.69 Å) and 6 Hf (2 at 2.95 and 4 at 3.06 Å)"}, "shortest_distances_of_other_pairs_Å": {"Al–Al": 3.23, "Rh–Rh": 3.39}, "lowest_mixture_of_other_formulas": [{"formula": "Hf2RhAl3", "space_group": "P6_3/mmc", "share_of_atoms": 0.5, "formation_energy_eV_per_atom": -0.742, "structure_is_from": "Alexandria"}, {"formula": "Rh2HfAl", "space_group": "I4/mmm", "share_of_atoms": 0.333, "formation_energy_eV_per_atom": -1.094, "structure_is_from": "OQMD"}, {"formula": "HfRh", "space_group": "Cmcm", "share_of_atoms": 0.167, "formation_energy_eV_per_atom": -0.946, "structure_is_by_analogy": true}], "energy_above_that_mixture_meV_per_atom": -11}, "notes_on_the_results": {"notes": ["The crystal lies 9 meV per atom above another structure of this formula, one from our own calculations in space group Pnma. That structure has a formation energy of −0.913 eV per atom and 16.8 Å³ per atom, and is listed with 12 atoms in its primitive cell. On its own mesh of k-points, that structure's gap is zero in r²SCAN.", "The relaxed crystal is itself among the listed phases, one built by analogy with a form of HfRhGa.", "No lower state came from starting with parallel spins."]}, "run_times": {"relaxation_and_ground_state": ["The learned potential PET-MAD, first guess at the structure, which DFT may not use (9 atoms): 16 s on 4 vCPUs (AMD EPYC).", "r²SCAN single point, 5 runs (9 atoms): from 9 s (250 k-points, light settings) to 23 s (250 k-points, spin-polarised, light settings) on 4 vCPUs (AMD EPYC), summing to 80 s.", "r²SCAN relaxation (9 atoms, 275 k-points, 10 steps): 39 s on 4 vCPUs (AMD EPYC).", "r²SCAN relaxation (9 atoms, 686 k-points, 6 steps): 16 s on 16 vCPUs (AMD EPYC).", "r²SCAN single point with band energies (9 atoms, 432 k-points, bands at 140 k-points): 13 s on 16 vCPUs (AMD EPYC).", "r²SCAN single point with density of states (9 atoms, 144 k-points, 1,152-point k-mesh for the density of states): 23 s on 4 vCPUs (AMD EPYC).", "r²SCAN+SOC single point with density of states (9 atoms, 144 k-points, 1,152-point k-mesh for the density of states): 22 s on 16 vCPUs (AMD EPYC).", "Together these used 24 vCPU-minutes."]}}